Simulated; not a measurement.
{"formula": "AgCu6VMo5O24", "space_group": "P1", "property": "relaxed structure and formation energy", "method": {"name": "r²SCAN+U (U = 3 eV on Cu, 1 eV on V and 2.7 eV on Mo)", "program": "dft", "known_error": "On oxides, oxysalts and halides of mono- and divalent Cu in our tests, each left out of the fit of its elements' energies, it missed measured formation enthalpies by 0.02 eV per atom on average. Its competing phases and elements may have used any of our builds. Put on one zero, their energies agreed within 0.13 meV per atom in nine of ten, but about one magnetic run in fifty ended in another state."}, "notes": ["The hull is built from a list of measured and predicted phases of these elements, in the same method. Most of those were relaxed by a learned potential and then loosely by DFT, which in a few left the potential's cell as it was.", "The energies of the metals with a U, and of O₂, F₂ and Cl₂, each have a shift that is fitted to measured formation enthalpies.", "A label such as Cu1 counts that element's sites, in the structure's order.", "In our tests on ten oxides and oxychlorides of divalent Cu, the gap in r²SCAN with a U missed measured ones by 0.4 eV on average, and was from 1.0 too narrow to 0.4 too wide.", "r²SCAN+U can choose the wrong magnetic order, or give one to a crystal that really has none.", "Where Cu is beyond divalent, the gap and the moments can be false: r²SCAN with a U gave both to LaCuO₃, whose films are paramagnetic metals (Wang et al., arXiv:2504.07369, 2025)."], "caution": "Some of these results are doubtful; see the notes after them.", "values": {"formation_energy_eV_per_atom": -1.531, "energy_above_hull_meV_per_atom": 12, "band_gap_eV": 0.95, "gap_is_direct": false, "least_direct_gap_eV": 0.96, "density_g_per_cm3": 4.5, "volume_Å3_per_atom": 13.99, "magnetic_order": "ferrimagnetic", "kind_of_order_is_decided_in_this_method": false, "net_moment_μB_per_formula_unit": 2.0, "dimensions_of_bonding": 3, "is_polar": true, "nearest_neighbours_Å": {"V–O": 1.62, "Mo–O": 1.71, "Cu–O": 1.9, "Ag–O": 2.23}, "neighbours": {"Ag": "4 O at 2.23 to 2.32 Å [AgO₄ square, angles 84 to 95°]", "Cu1": "6 O (5 at 1.92 to 2.22 and 1 at 2.58 Å) [CuO₆ octahedron, uneven bonds, angles 77 to 105°]", "Cu2 and Cu5": "5 O (4 at 1.90 to 2.01 and 1 at 2.26 to 2.33 Å)", "Cu3 and Cu4": "6 O (4 at 1.93 to 2.02 and 2 at 2.28 to 2.48 Å)", "Cu6": "6 O (4 at 1.93 to 1.98 and 2 at 2.27 to 2.39 Å) [CuO₆ octahedron, uneven bonds, angles 83 to 100°]", "V": "4 O at 1.62 to 1.81 Å [VO₄ tetrahedron, uneven bonds]", "Mo1, Mo2, Mo3, Mo4 and Mo5": "4 O at 1.71 to 1.87 Å [MoO₄ tetrahedron, angles 106 to 117°]", "O1, O3, O16 and O24": "1 Mo at 1.81 to 1.87 Å and 2 Cu at 1.95 to 2.02 Å", "O2": "1 V at 1.70 Å and 2 Cu at 1.92 and 2.39 Å", "O4": "1 V at 1.62 Å and 1 Ag at 2.23 Å (V–O–Ag 147°)", "O5 and O20": "1 Mo at 1.72 Å and 1 Cu at 2.22 to 2.27 Å (Mo–O–Cu 164 to 165°)", "O6 and O19": "1 Mo at 1.74 to 1.75 Å, 1 Ag at 2.24 to 2.26 Å and 1 Cu at 2.28 to 2.48 Å", "O7, O8, O11, O14, O17 and O18": "1 Mo at 1.75 to 1.77 Å and 1 Cu at 1.93 to 1.96 Å (Mo–O–Cu 150 to 173°)", "O9 and O22": "1 V at 1.79 to 1.81 Å and 2 Cu at 1.95 to 1.99 Å", "O10, O12, O13 and O15": "1 Mo at 1.78 to 1.79 Å and 2 Cu (1 at 1.90 to 1.98 and 1 at 2.26 to 2.47 Å)", "O21": "1 Mo at 1.71 Å and 1 Ag at 2.32 Å (Mo–O–Ag 147°)", "O23": "1 Mo at 1.76 Å and 2 Cu at 1.93 and 2.58 Å"}, "shortest_distances_of_other_pairs_Å": {"Cu–Cu": 3.03, "Cu–V": 3.22, "Cu–Mo": 3.31, "Ag–Mo": 3.49, "Ag–V": 3.69, "V–Mo": 3.8, "Ag–Cu": 3.83, "Mo–Mo": 3.87}, "lowest_mixture_of_other_formulas": [{"formula": "CuMoO4", "space_group": "P-1", "share_of_atoms": 0.811, "formation_energy_eV_per_atom": -1.559, "structure_is_from": "the Materials Project"}, {"formula": "Cu3V2O8", "space_group": "P2_1/c", "share_of_atoms": 0.117, "formation_energy_eV_per_atom": -1.643, "structure_is_from": "the Materials Project"}, {"formula": "Ag3VO4", "space_group": "C2/c", "share_of_atoms": 0.072, "formation_energy_eV_per_atom": -1.208, "structure_is_from": "the Materials Project"}], "energy_above_that_mixture_meV_per_atom": 12}, "structure": {"cell": {"a": 6.76, "b": 8.482, "c": 9.853, "alpha": 102.54, "beta": 103.62, "gamma": 101.24}, "sites": [["Ag", "1a", 0.0184, 0.001, 0.0155], ["Cu", "1a", 0.0603, 0.7168, 0.5341], ["Cu", "1a", 0.2613, 0.7821, 0.2894], ["Cu", "1a", 0.3779, 0.4595, 0.1092], ["Cu", "1a", 0.6249, 0.5512, 0.9054], ["Cu", "1a", 0.7631, 0.2497, 0.7514], ["Cu", "1a", 0.9632, 0.3163, 0.5113], ["V", "1a", 0.1166, 0.5995, 0.8518], ["Mo", "1a", 0.2418, 0.1761, 0.7797], ["Mo", "1a", 0.4139, 0.2418, 0.3966], ["Mo", "1a", 0.6037, 0.7894, 0.6356], ["Mo", "1a", 0.7787, 0.8518, 0.2583], ["Mo", "1a", 0.8995, 0.4192, 0.1748], ["O", "1a", 0.0191, 0.251, 0.6921], ["O", "1a", 0.0936, 0.5911, 0.6743], ["O", "1a", 0.1463, 0.5429, 0.1679], ["O", "1a", 0.1586, 0.7916, 0.9459], ["O", "1a", 0.1916, 0.9679, 0.6925], ["O", "1a", 0.244, 0.1935, 0.9607], ["O", "1a", 0.2439, 0.3029, 0.4956], ["O", "1a", 0.3203, 0.0233, 0.313], ["O", "1a", 0.3356, 0.5214, 0.9273], ["O", "1a", 0.3457, 0.7346, 0.5097], ["O", "1a", 0.4183, 0.3513, 0.2639], ["O", "1a", 0.4977, 0.2743, 0.7759], ["O", "1a", 0.5208, 0.7537, 0.2587], ["O", "1a", 0.5996, 0.6808, 0.7671], ["O", "1a", 0.6695, 0.2918, 0.5216], ["O", "1a", 0.6754, 0.4921, 0.0963], ["O", "1a", 0.6919, 0.0075, 0.7188], ["O", "1a", 0.7773, 0.7312, 0.5381], ["O", "1a", 0.7768, 0.8335, 0.0785], ["O", "1a", 0.8363, 0.0604, 0.3474], ["O", "1a", 0.8648, 0.2181, 0.0758], ["O", "1a", 0.8753, 0.4844, 0.8674], ["O", "1a", 0.9138, 0.4207, 0.3553], ["O", "1a", 0.9953, 0.763, 0.3387]], "relaxed_in": "r²SCAN+U (U = 3 eV on Cu, 1 eV on V and 2.7 eV on Mo)", "before_relaxation": {"source": "a calculated one from the Materials Project", "space_group": "P1", "cell": {"a": 6.841, "b": 8.603, "c": 9.93, "alpha": 101.93, "beta": 103.11, "gamma": 101.19}, "sites": [["Ag", "1a", 0, 0, 0], ["Cu", "1a", 0.0591, 0.7184, 0.5338], ["Cu", "1a", 0.2624, 0.781, 0.2833], ["Cu", "1a", 0.3776, 0.4538, 0.109], ["Cu", "1a", 0.6261, 0.5586, 0.9083], ["Cu", "1a", 0.7624, 0.2495, 0.7548], ["Cu", "1a", 0.962, 0.3128, 0.509], ["V", "1a", 0.115, 0.6026, 0.8558], ["Mo", "1a", 0.242, 0.1833, 0.7761], ["Mo", "1a", 0.4153, 0.2374, 0.3973], ["Mo", "1a", 0.6034, 0.7909, 0.6349], ["Mo", "1a", 0.779, 0.8448, 0.2591], ["Mo", "1a", 0.9, 0.4192, 0.1726], ["O", "1a", 0.0167, 0.2629, 0.6947], ["O", "1a", 0.0941, 0.6028, 0.679], ["O", "1a", 0.1518, 0.5399, 0.1679], ["O", "1a", 0.1544, 0.7936, 0.9544], ["O", "1a", 0.1917, 0.9789, 0.6822], ["O", "1a", 0.2348, 0.1899, 0.9562], ["O", "1a", 0.2423, 0.2943, 0.4996], ["O", "1a", 0.329, 0.0203, 0.3126], ["O", "1a", 0.3366, 0.523, 0.929], ["O", "1a", 0.3441, 0.737, 0.5128], ["O", "1a", 0.4187, 0.3485, 0.2642], ["O", "1a", 0.504, 0.2798, 0.7813], ["O", "1a", 0.5169, 0.7474, 0.2525], ["O", "1a", 0.5984, 0.6773, 0.765], ["O", "1a", 0.6728, 0.2915, 0.5206], ["O", "1a", 0.6743, 0.4949, 0.0963], ["O", "1a", 0.692, 0.0077, 0.7231], ["O", "1a", 0.7773, 0.7344, 0.5332], ["O", "1a", 0.7837, 0.839, 0.0799], ["O", "1a", 0.8333, 0.0487, 0.3556], ["O", "1a", 0.8612, 0.2196, 0.0692], ["O", "1a", 0.8709, 0.486, 0.8681], ["O", "1a", 0.9134, 0.4112, 0.3522], ["O", "1a", 0.9989, 0.7532, 0.3355]]}}, "notes_on_the_results": {"notes": ["DFT reaches this structure both by itself and after a learned potential has taken the relaxation's first steps. No distortion of lower symmetry was looked for, except any that an order of spins or orbitals brings, so the crystal may be unstable against one.", "The lowest orders that were compared lie within 1 meV per magnetic atom of each other, so in this method the crystal would order only below about 10 K, if at all, unless other pairs of spins couple more strongly.", "Through its 4 O, Ag shares corners with 2 Cu, 1 V and 3 Mo. Through its 5 to 6 O, each Cu shares edges with 2 Cu, and corners with 0 to 1 Ag, 0 to 2 V and 4 to 5 Mo. Through its 4 O, V shares corners with 1 Ag and 6 Cu. Through their 4 O, Mo1, Mo4 and Mo5 each share corners with 1 Ag and 6 Cu. Through their 4 O, Mo2 and Mo3 each share corners with 5 Cu.", "The formation energy is relative to fcc Ag, Cu's fitted energy, V's fitted energy, Mo's fitted energy and O₂'s fitted energy.", "No other structure of this formula was found to lie lower.", "The magnetic order is undecided, since the lowest states are too close to rank with confidence.", "Occupations of the d shells' natural orbitals, out of 1 for each spin, with U = 3 eV on Cu and 2.7 eV on Mo and 1 eV on V: Cu1, majority 0.99 × 4, 0.98 and minority 0.99 × 3, 0.98, 0.29; Cu2, majority 0.99 × 4, 0.98 and minority 0.99 × 4, 0.30; Cu3, majority 0.99 × 4, 0.98 and minority 0.99 × 4, 0.29; Cu4, majority 1.00, 0.99 × 4 and minority 1.00, 0.99 × 3, 0.29. Other sites are left out.", "The electrons with a U may settle in several states, and this is the lowest that a search found in this cell.", "The band gap runs from the top of the valence bands at the zone-boundary point k = (0.5, 0, −0.5) in the majority spin to the bottom of the conduction bands at a point near k = (−0.33, 0.56, 0.13) in the other. The least direct gap within one spin lies at a point near k = (−0.38, 0.46, 0.37). Here k is in the reciprocal axes of the conventional cell."]}, "run_times": {"relaxation_and_ground_state": ["The learned potential PET-OMat, first guess at the structure, which DFT may not use (37 atoms): 21 s on 4 vCPUs (AMD EPYC).", "r²SCAN+U single point, 5 runs (37 atoms, spin-polarised): from 76 s (12 k-points, light settings) to 2.8 min (24 k-points) on 4 vCPUs, summing to 8.9 min.", "r²SCAN+U single point (37 atoms, 96 k-points, spin-polarised): 8 s on one H100 GPU.", "r²SCAN+U single point, 4 runs (37 atoms, spin-polarised): from 20 s (12 k-points, light settings) to 1.9 min (96 k-points) on 16 vCPUs, summing to 5.4 min.", "r²SCAN+U search for the lowest filling of the orbitals, 3 runs (37 atoms, 6 k-points, spin-polarised, light settings): 44 s to 7.6 min each on 4 vCPUs, summing to 12 min.", "r²SCAN+U relaxation (37 atoms, 45 k-points, spin-polarised, 7 steps): 2.0 min on 16 vCPUs (AMD EPYC).", "r²SCAN+U relaxation (37 atoms, 24 k-points, spin-polarised, 8 steps): 9 s on one H100 GPU.", "r²SCAN+U single point, 56 runs: from 31 s (37 atoms, 45 k-points, spin-polarised, light settings) to 4.8 min (74 atoms, 48 k-points, spin-polarised) on 16 vCPUs (AMD EPYC), summing to 85 min.", "r²SCAN+U single point with band energies, 2 runs (37 atoms, 96 k-points, spin-polarised): 2.9 min (bands at 53 k-points) and 3.7 min (bands at 155 k-points) on 16 vCPUs (AMD EPYC).", "Together these used 28 vCPU-hours and 17 s of an H100."]}}